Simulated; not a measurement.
{"formula": "C24H24Cu2N6O12", "space_group": "P-1", "property": "electric field gradients and quadrupole couplings", "method": {"name": "r²SCAN+rVV10", "program": "dft", "known_error": "In our tests on 74 crystals, none a known magnet or with a U, 83 quadrupole couplings lay typically 10% from the measured ones, but small ones can be far off, and in four salts with nearly degenerate d orbitals Fe's Mössbauer splittings were mostly 1.6 to 3 times too large."}, "notes": ["The gradients are for atoms at rest. Vzz is the tensor's principal value of largest size. A coupling is the size of eQVzz/h, for the isotope's tabulated quadrupole moment Q (Stone, IAEA, INDC(NDS)-0833, 2021). A site's number counts its element's sites in the structure's order.", "The gradients are those of the magnetic state, whose order, uneven filling of the orbitals or slight distortion can give a site a gradient or an asymmetry that the structure's symmetry forbids. Where it makes a site's atoms differ, the largest is given. An NQR line leaves out the hyperfine field of that order, which would split it.", "Our tests had no ²H, and no ¹⁴N in a molecule. Where water or a CH₃, NH₃ or NH₄ group turns, a measured coupling is an average, and can be far smaller.", "The remaining notes are on the crystal's structure and ground state.", "Without a U, the gap in r²SCAN+rVV10 of a compound with moments on an open d shell can be several times too narrow.", "r²SCAN+rVV10 can choose the wrong magnetic order, or give one to a crystal that really has none."], "caution": "Some of these results are doubtful; see the notes after them.", "structure": {"cell": {"a": 6.805, "b": 9.641, "c": 10.166, "alpha": 72.27, "beta": 76, "gamma": 76.29}, "sites": [["N", "2i", 0.0012, 0.2411, 0.2649], ["N", "2i", 0.439, 0.3448, 0.3317], ["N", "2i", 0.5, 0.3848, 0.7904], ["H", "2i", 0.0133, 0.9992, 0.8471], ["H", "2i", 0.1106, 0.2203, 0.6975], ["H", "2i", 0.1562, 0.4803, 0.6008], ["H", "2i", 0.2108, 0.0282, 0.9118], ["H", "2i", 0.1871, 0.6956, 0.4986], ["H", "2i", 0.2145, 0.3879, 0.0833], ["H", "2i", 0.1764, 0.5634, 0.0791], ["H", "2i", 0.2261, 0.9494, 0.3575], ["H", "2i", 0.2724, 0.0404, 0.5506], ["H", "2i", 0.3639, 0.2385, 0.963], ["H", "2i", 0.4574, 0.9846, 0.1234], ["H", "2i", 0.4934, 0.1323, 0.3155], ["Cu", "2i", 0.3967, 0.5697, 0.8527], ["C", "2i", 0.078, 0.9728, 0.9424], ["C", "2i", 0.1534, 0.8073, 0.9784], ["C", "2i", 0.2016, 0.2543, 0.5937], ["C", "2i", 0.2263, 0.4009, 0.5397], ["C", "2i", 0.2804, 0.7136, 0.3945], ["C", "2i", 0.2943, 0.1545, 0.5134], ["C", "2i", 0.3071, 0.8555, 0.3171], ["C", "2i", 0.3449, 0.4434, 0.4068], ["C", "2i", 0.3754, 0.5958, 0.3368], ["C", "2i", 0.4144, 0.2039, 0.3831], ["C", "2i", 0.4342, 0.8747, 0.1861], ["C", "2i", 0.4684, 0.2485, 0.8631], ["O", "2i", 0.0587, 0.8632, 0.6393], ["O", "2i", 0.0715, 0.7241, 0.0878], ["O", "2i", 0.0883, 0.6272, 0.7414], ["O", "2i", 0.1553, 0.2169, 0.1709], ["O", "2i", 0.276, 0.4789, 0.0463], ["O", "2i", 0.3024, 0.7646, 0.8865]], "relaxed_in": "r²SCAN+rVV10", "starting_structure": "a measured one from the Crystallography Open Database"}, "values": {"sites": {"N1": {"Vzz_1e21_V_per_m2": 0.47, "asymmetry": 0.88, "isotope": "14N", "quadrupole_coupling_size_MHz": 0.233, "highest_NQR_line_MHz": 0.226}, "N2": {"Vzz_1e21_V_per_m2": -5.64, "asymmetry": 0.03, "isotope": "14N", "quadrupole_coupling_size_MHz": 2.79, "highest_NQR_line_MHz": 2.11}, "N3": {"Vzz_1e21_V_per_m2": -5.5, "asymmetry": 0.04, "isotope": "14N", "quadrupole_coupling_size_MHz": 2.72, "highest_NQR_line_MHz": 2.07}, "H1": {"Vzz_1e21_V_per_m2": 2.7, "asymmetry": 0.03, "isotope": "2H", "quadrupole_coupling_size_MHz": 0.187, "highest_NQR_line_MHz": 0.142}, "H2": {"Vzz_1e21_V_per_m2": 2.72, "asymmetry": 0.03, "isotope": "2H", "quadrupole_coupling_size_MHz": 0.188, "highest_NQR_line_MHz": 0.143}, "H3": {"Vzz_1e21_V_per_m2": 2.73, "asymmetry": 0.07, "isotope": "2H", "quadrupole_coupling_size_MHz": 0.189, "highest_NQR_line_MHz": 0.145}, "H4": {"Vzz_1e21_V_per_m2": 2.82, "asymmetry": 0.03, "isotope": "2H", "quadrupole_coupling_size_MHz": 0.195, "highest_NQR_line_MHz": 0.148}, "H5": {"Vzz_1e21_V_per_m2": 2.79, "asymmetry": 0.06, "isotope": "2H", "quadrupole_coupling_size_MHz": 0.193, "highest_NQR_line_MHz": 0.147}, "H6": {"Vzz_1e21_V_per_m2": 3.01, "asymmetry": 0.13, "isotope": "2H", "quadrupole_coupling_size_MHz": 0.208, "highest_NQR_line_MHz": 0.163}, "H7": {"Vzz_1e21_V_per_m2": 2.23, "asymmetry": 0.16, "isotope": "2H", "quadrupole_coupling_size_MHz": 0.154, "highest_NQR_line_MHz": 0.122}, "H8": {"Vzz_1e21_V_per_m2": 2.74, "asymmetry": 0.03, "isotope": "2H", "quadrupole_coupling_size_MHz": 0.19, "highest_NQR_line_MHz": 0.144}, "H9": {"Vzz_1e21_V_per_m2": 2.8, "asymmetry": 0.06, "isotope": "2H", "quadrupole_coupling_size_MHz": 0.193, "highest_NQR_line_MHz": 0.148}, "H10": {"Vzz_1e21_V_per_m2": 2.78, "asymmetry": 0.1, "isotope": "2H", "quadrupole_coupling_size_MHz": 0.192, "highest_NQR_line_MHz": 0.149}, "H11": {"Vzz_1e21_V_per_m2": 2.88, "asymmetry": 0.05, "isotope": "2H", "quadrupole_coupling_size_MHz": 0.199, "highest_NQR_line_MHz": 0.152}, "H12": {"Vzz_1e21_V_per_m2": 2.79, "asymmetry": 0.06, "isotope": "2H", "quadrupole_coupling_size_MHz": 0.193, "highest_NQR_line_MHz": 0.147}, "Cu": {"Vzz_1e21_V_per_m2": -10.7, "asymmetry": 0.13, "Vzz_axis": "at 87° to its shortest bond (to O)", "isotope": "63Cu", "quadrupole_coupling_size_MHz": 57.1, "highest_NQR_line_MHz": 28.6}, "C1": {"Vzz_1e21_V_per_m2": 0.67, "asymmetry": 0.57}, "C2": {"Vzz_1e21_V_per_m2": 3.99, "asymmetry": 0.5}, "C3": {"Vzz_1e21_V_per_m2": 4.2, "asymmetry": 0.09}, "C4": {"Vzz_1e21_V_per_m2": 3.16, "asymmetry": 0.24}, "C5": {"Vzz_1e21_V_per_m2": 3.34, "asymmetry": 0.24}, "C6": {"Vzz_1e21_V_per_m2": 3.19, "asymmetry": 0.11}, "C7": {"Vzz_1e21_V_per_m2": 4.33, "asymmetry": 0.1}, "C8": {"Vzz_1e21_V_per_m2": 2.3, "asymmetry": 1.0}, "C9": {"Vzz_1e21_V_per_m2": -2.42, "asymmetry": 0.96}, "C10": {"Vzz_1e21_V_per_m2": 3.28, "asymmetry": 0.9}, "C11": {"Vzz_1e21_V_per_m2": 2.98, "asymmetry": 0.13}, "C12": {"Vzz_1e21_V_per_m2": 3.17, "asymmetry": 0.9}, "O1": {"Vzz_1e21_V_per_m2": -20.8, "asymmetry": 1.0, "isotope": "17O", "quadrupole_coupling_size_MHz": 12.9, "highest_NQR_line_MHz": 3.41}, "O2": {"Vzz_1e21_V_per_m2": -12.4, "asymmetry": 0.46, "isotope": "17O", "quadrupole_coupling_size_MHz": 7.65, "highest_NQR_line_MHz": 2.21}, "O3": {"Vzz_1e21_V_per_m2": 21.8, "asymmetry": 0.89, "isotope": "17O", "quadrupole_coupling_size_MHz": 13.5, "highest_NQR_line_MHz": 3.63}, "O4": {"Vzz_1e21_V_per_m2": 21.6, "asymmetry": 0.71, "isotope": "17O", "quadrupole_coupling_size_MHz": 13.4, "highest_NQR_line_MHz": 3.71}, "O5": {"Vzz_1e21_V_per_m2": -10.7, "asymmetry": 0.68, "isotope": "17O", "quadrupole_coupling_size_MHz": 6.63, "highest_NQR_line_MHz": 1.85}, "O6": {"Vzz_1e21_V_per_m2": 11.1, "asymmetry": 0.8, "isotope": "17O", "quadrupole_coupling_size_MHz": 6.88, "highest_NQR_line_MHz": 1.88}}}, "ground_state": {"method": "r²SCAN+rVV10", "program": "dft", "energy_above_hull_meV_per_atom": 309, "magnetic_order": "antiferromagnetic"}, "notes_on_the_results": {"notes": ["By Löwdin's projections, Cu's d orbitals hold 9.29 electrons, and dxy + dx²−y² − (dxz + dyz)/2 − dz² is −0.58, with z along the axis of Vzz. These counts move charge from anions to cations, so they compare only between sites with like neighbours, and to about 0.03 electron. A positive imbalance makes Vzz more positive, but uneven p orbitals, which aren't counted, often outweigh it.", "Where the asymmetry is near 1, Vzz's sign and axis say little.", "The remaining notes are on the crystal's structure and ground state.", "Its volume ends 7% smaller than in the measured structure from which it began. The calculation leaves out thermal and zero-point expansion."]}, "run_times": {"this_property": ["r²SCAN+rVV10 single point with electric field gradients (68 atoms, 72 k-points, spin-polarised): 1.9 min on 16 vCPUs (AMD EPYC).", "r²SCAN+rVV10 single point (68 atoms, 72 k-points, spin-polarised): 7.0 min on 16 vCPUs (Intel Xeon).", "Together these used 2.3 vCPU-hours."]}}